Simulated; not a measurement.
{"formula": "Cs2RbPaS4", "space_group": "P2/m", "property": "spin–orbit splittings at the band edges", "method": {"name": "r²SCAN with spin–orbit coupling", "program": "dft", "known_error": "In our tests on 11 semiconductors with no atom heavier than tellurium, r²SCAN's split-off energies were typically 5% under the measured ones (in Carrier and Wei, arXiv:cond-mat/0403409), while its gaps are usually too narrow, and its spin splittings have had only one test against measurement (Sakano et al., arXiv:1205.3005)."}, "notes": ["The bands, and so the gap, were made self-consistent with spin–orbit coupling, with no atom moved.", "The crystal has an inversion, which with time reversal keeps every level twofold, so no band's spins are split.", "Coordinates of k are in the reciprocal axes of the conventional cell.", "The remaining notes are on the crystal's structure and ground state.", "Few compounds of Pa have been made, so a missing competing phase is likelier than usual.", "The gap in r²SCAN+rVV10 is typically 20 to 30% too narrow, by our tests.", "With spin–orbit coupling a gap in r²SCAN+rVV10 is usually too narrow, so it needn't be nearer the real one than the gap without."], "values": {"r²SCAN_gap_without_the_coupling_eV": 1.79, "r²SCAN_gap_with_the_coupling_eV": 1.53, "valence_top_at": "zone-boundary point k = (0.5, 0, −0.5)", "conduction_bottom_at": "zone-boundary point k = (0.5, 0.5, 0)", "valence_spin_splitting_meV": 0, "valence_spin_splitting_coefficient_α_eV_Å": 0, "conduction_spin_splitting_meV": 0, "conduction_spin_splitting_coefficient_α_eV_Å": 0}, "structure": {"cell": {"a": 7.929, "b": 4.242, "c": 8.303, "beta": 107.86}, "sites": [["Cs", "1a", 0, 0, 0], ["Cs", "1e", 0.5, 0.5, 0], ["Rb", "1f", 0, 0.5, 0.5], ["Pa", "1g", 0.5, 0, 0.5], ["S", "2m", 0.2995, 0, 0.6874], ["S", "2n", 0.31, 0.5, 0.3161]], "relaxed_in": "r²SCAN+rVV10", "starting_structure": "a calculated one from the Alexandria database"}, "ground_state": {"method": "r²SCAN+rVV10", "program": "dft", "energy_above_hull_meV_per_atom": 0, "magnetic_order": "none"}, "notes_on_the_results": {"notes": ["Without the coupling, the conduction edge at the zone-boundary point k = (0.5, 0.5, 0) has three levels within 224 meV. With it, the second pair of levels there lies 427 meV higher than the first, and the third 664 meV higher. The closest fit to one threefold level has a split-off energy of 516 meV. That doesn't count as a value, since they may be unrelated f levels of Pa.", "Without the coupling, the valence edge isn't a threefold level that lies clear of the other bands, so it gets no split-off energy."]}, "run_times": {"this_property": ["r²SCAN single point, 2 runs (8 atoms): 10 s (36 k-points) and 10 s (144 k-points) on 4 vCPUs.", "r²SCAN single point with band energies, 3 runs (8 atoms, 36 k-points): from 8 s (bands at 48 k-points) to 9 s (bands at 97 k-points) on 4 vCPUs, summing to 25 s.", "r²SCAN+SOC single point with band energies (8 atoms, 36 k-points, with a search for the band edges over many further k-points): 4 s on 16 vCPUs (AMD EPYC).", "Together these used 4.1 vCPU-minutes."]}}